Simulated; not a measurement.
{"material": "amorphous Al₉₀Si₁₀ oxide", "family": "amorphous high-κ oxides", "design": {"base": "Al", "second": "Si", "second_percent": 10, "third": null, "third_percent": 0, "fourth": null, "fourth_percent": 0, "nitrogen": 0}, "nominal_atomic_percent": {"Al": 35.29, "O": 60.78, "Si": 3.92}, "method": "The learned potential PET-MAD-S 1.6 cooled 6 melts of about 102 atoms (starting temperature 3100 to 3600 K) at 68 to 78 K/ps, with its pressure corrected to DFT's, to 45% of their starting temperature, and then to 300 K in a few ps. r²SCAN+rVV10 then relaxed each glass's atoms and volume at 0 K. Springs kept the hot anions from pairing. So fast a quench leaves more disorder than a real glass has, and the composition may really crystallise or unmix. VASP then calculated the cells in r²SCAN+rVV10 at one k-point, without spin. A learned potential proposes how the ions follow a strain or a field, and directions in which it slides are pinned. That can leave one cell's modulus a fifth too high. The moduli are Voigt's averages, an upper bound. Neighbours are counted within 1.32 times the cation's usual distance to its three nearest anions, and their means are over the cations. The mean bond length averages each kind of bond's median. The formation energy is from the elements' crystals and molecules, with no correction. The electrons' responses are plain r²SCAN's. The spectrum is of independent electrons on a finer mesh, with the empty bands raised by HSE06's shift. Tauc's line is fitted where α is 30,000 to 200,000 per cm, and no gap is given where it ends well below the cells' lowest transitions. The index is at 633 nm, from ε∞ in a finite field, with that spectrum's dispersion.", "check_against_measurements": {"summary": "Against measurements on dense films and bulk glasses of oxides and oxynitrides, this method's mean error, and its root-mean-square error in a change, were: density 1% low and 5% (45 cases); Young's modulus 18% low and 21% (29 cases); index 1% high and 3% (34 cases); dielectric constant κ 3% low and 37% (76 cases); Tauc gap 13% low and 23% (31 cases, and 1 with no value). Over amorphous materials of all sorts, they were 1% high and 2% for 50 bond lengths, and 1% high and 13% for 53 coordination numbers. No formation energy or thermal conductivity was compared.", "properties": {"density": {"bar": "met", "least_change_taken_as_resolved": "12%"}, "Young's modulus": {"bar": "missed, with an error in a change of 21% (23% among films), against a bar of 11% and 64% for predicting no change", "least_change_taken_as_resolved": "26%"}, "refractive index": {"bar": "missed, with an error in a change of 4.1% among films, against a bar of 3.5% and 19% for predicting no change", "least_change_taken_as_resolved": "7%"}, "dielectric constant κ": {"bar": "missed, with an error in a change of 37% (45% among films), against a bar of 15% and 90% for predicting no change", "least_change_taken_as_resolved": "57%"}, "Tauc gap": {"bar": "missed, with an error in a change of 23%, against a bar of 9% and 39% for predicting no change", "least_change_taken_as_resolved": "26%"}, "mean bond length": {"bar": "missed, with an error in a change of 2.7% among films, against a bar of 2% and 22% for predicting no change", "least_change_taken_as_resolved": "4%"}, "mean coordination number": {"bar": "missed, with an error in a change of 13% (15% among films), against a bar of 10% and 69% for predicting no change", "least_change_taken_as_resolved": "17%"}}}, "density_g_per_cm3": {"mean": 3.129, "standard_error": 0.024, "cells": 6}, "youngs_modulus_gpa": {"mean": 161.24, "standard_error": 2.72, "cells": 6}, "refractive_index": {"mean": 1.667, "standard_error": 0.007, "cells": 4}, "static_dielectric_constant": {"mean": 8.163, "standard_error": 0.537, "cells": 4}, "tauc_gap_ev": {"mean": 5.74, "standard_error": 0.051, "cells": 4}, "mean_coordination": {"mean": 4.533, "standard_error": 0.011, "cells": 6}, "mean_bond_length_angstrom": {"mean": 1.796, "standard_error": 0.002, "cells": 6}, "formation_energy_ev_per_atom": {"mean": -3.189, "standard_error": 0.004, "cells": 6}, "neighbours": {"Al": {"O": {"number": 4.588, "median_distance_angstrom": 1.811}}, "O": {"Al": {"number": 2.664, "median_distance_angstrom": 1.811}, "Si": {"number": 0.261, "median_distance_angstrom": 1.636}}, "Si": {"O": {"number": 4.042, "median_distance_angstrom": 1.636}}}, "spectrum": {"note": "Near and below the gap it includes the defect states that so fast a quench leaves.", "photon_energy_ev": [4.7, 5.2, 5.7, 6.2, 6.7, 7.2, 7.7, 8.2, 8.7], "epsilon_2": [0.0, 0.004, 0.011, 0.062, 0.16, 0.315, 0.525, 0.75, 0.899]}, "notes_on_the_results": {"remarks": ["HSE06's highest filled and lowest empty levels at Γ, which may be a defect's, lie 5.42, 5.30, 5.11, 5.58 eV apart in the cells. It puts the six levels on each side of the gap 1.14 eV further apart, on average, than r²SCAN does.", "Tauc's line is fitted to the cells' mean r²SCAN spectrum of independent electrons, raised by that much, where α is 30,000 to 200,000 cm⁻¹. α first reaches 10,000 cm⁻¹ at 6.20 eV and 100,000 cm⁻¹ at 7.65 eV.", "The cells' own indices are 1.666, 1.677, 1.675, 1.648, and those cells' mean density is 3.136 g/cm³."]}, "run_times": ["melt and quench on the learned potential PET-MAD-S 1.6 (with VASP's single points, to correct its pressure), 6 runs (102 atoms): 6,666 to 7,179 s each on 4 vCPUs (AMD EPYC).", "r²SCAN+rVV10 relaxation in VASP, 6 runs (102 atoms): 213 to 382 s each on 16 vCPUs (AMD EPYC).", "r²SCAN response to a field in VASP, 4 runs (102 atoms): 544 to 896 s each on 16 vCPUs (AMD EPYC).", "r²SCAN+rVV10 force constants in VASP, 4 runs (102 atoms): 248 to 626 s each on 16 vCPUs (AMD EPYC, Intel Xeon).", "r²SCAN+rVV10 elastic constants in VASP, 6 runs (102 atoms): 516 to 923 s each on 16 vCPUs (AMD EPYC, Intel Xeon).", "HSE06 levels in VASP, 4 runs (102 atoms): 75 to 307 s each on 16 vCPUs (AMD EPYC, Intel Xeon).", "r²SCAN optical spectrum in VASP, 4 runs (102 atoms): 238 to 751 s each on 16 vCPUs (AMD EPYC, Intel Xeon)."]}